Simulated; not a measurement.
{"formula": "Sc3TaO7", "space_group": "Cmcm", "property": "electric field gradients and quadrupole couplings", "method": {"name": "r²SCAN", "program": "dft", "known_error": "In our tests on 74 crystals, 83 quadrupole couplings of various elements lay typically 10% from the measured ones, and within 25% four times in five, though small ones can be far off."}, "notes": ["The gradients are for atoms at rest. Vzz is the tensor's principal value of largest size. A coupling is the size of eQVzz/h, for the isotope's tabulated quadrupole moment Q (Stone, IAEA, INDC(NDS)-0833, 2021). A site's number counts its element's sites in the structure's order.", "Spin–orbit coupling is left out, which can move the gradients at and beside Ta. In our tests it moved some heavy elements' by next to nothing, and Bi's in Bi₂Se₃ by over half.", "The remaining notes are on the crystal's structure and ground state.", "In a wide-gap oxide of Ti, V, Nb, Ta, Mo or W, the gap in r²SCAN is typically 0 to 15% below the measured edge of absorption, by our tests."], "caution": "Some of these results are doubtful; see the notes after them.", "values": {"sites": {"Sc1": {"Vzz_1e21_V_per_m2": 4.8, "asymmetry": 0.91, "Vzz_axis": "along a", "isotope": "45Sc", "quadrupole_coupling_size_MHz": 25.5, "highest_NQR_line_MHz": 4.98}, "Sc2": {"Vzz_1e21_V_per_m2": -3.83, "asymmetry": 0.51, "Vzz_axis": "towards a neighbouring O", "isotope": "45Sc", "quadrupole_coupling_size_MHz": 20.4, "highest_NQR_line_MHz": 4.25}, "Ta": {"Vzz_1e21_V_per_m2": 38.9, "asymmetry": 0.21, "isotope": "181Ta", "quadrupole_coupling_size_MHz": 2982, "highest_NQR_line_MHz": 636}, "O1": {"Vzz_1e21_V_per_m2": -3.09, "asymmetry": 0.28, "isotope": "17O", "quadrupole_coupling_size_MHz": 1.91, "highest_NQR_line_MHz": 0.565}, "O2": {"Vzz_1e21_V_per_m2": 1.55, "asymmetry": 0.21, "isotope": "17O", "quadrupole_coupling_size_MHz": 0.959, "highest_NQR_line_MHz": 0.285}, "O3": {"Vzz_1e21_V_per_m2": -0.37, "asymmetry": 0.72, "isotope": "17O", "quadrupole_coupling_size_MHz": 0.231, "highest_NQR_line_MHz": 0.064}, "O4": {"Vzz_1e21_V_per_m2": 2.39, "asymmetry": 0.66, "isotope": "17O", "quadrupole_coupling_size_MHz": 1.48, "highest_NQR_line_MHz": 0.414}}}, "structure": {"cell": {"a": 7.063, "b": 9.992, "c": 7.141}, "sites": [["Sc", "4a", 0, 0, 0], ["Sc", "8g", 0.2309, 0.2644, 0.25], ["Ta", "4b", 0, 0.5, 0], ["O", "4c", 0, 0.1425, 0.25], ["O", "4c", 0, 0.4186, 0.25], ["O", "4c", 0, 0.8724, 0.25], ["O", "16h", 0.2055, 0.3725, 0.5392]], "relaxed_in": "r²SCAN", "starting_structure": "a guess, made by putting other elements into another crystal's structure, and relaxing or resizing it with learned potentials"}, "ground_state": {"method": "r²SCAN", "program": "dft", "energy_above_hull_meV_per_atom": 108, "magnetic_order": "none"}, "notes_on_the_results": {"notes": ["Where the asymmetry is near 1, Vzz's sign and axis say little.", "The remaining notes are on the crystal's structure and ground state.", "Another structure of this formula, one built by analogy with a form of Y₃TaO₇, in space group C222_1, lies 13 meV per atom below the crystal."]}, "run_times": {"this_property": ["r²SCAN single point with electric field gradients (22 atoms, 144 k-points): 25 s on 4 vCPUs (AMD EPYC)."]}}